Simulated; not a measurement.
{"material": "Sn(100) on ZrC(110) (rock salt structure)", "family": "metal films on conducting carbides and nitrides", "design": {"metal": "Sn(100)", "substrate": "ZrC(110)"}, "interface": "Sn(100) on ZrC(110) (rock salt structure)", "metal_structure": "β-tin", "model": "A clean film on a clean face, at 0 K. It is strained to a common cell with at least six of its atoms to a layer, and never to a smaller one or a multiple of that, even where the two lattices match, so it usually meets the face at many different sites. The work of adhesion is the work to part them, or twice the metal's surface energy if that is less. The contact angle follows from it by the Young–Dupré equation.", "method": "r²SCAN+rVV10 with PAW, in the DFT code. The learned potential PET-MAD searched for the face's reconstruction and the film's placing, and DFT relaxed the lowest that it found, with the ceramic's lower half held and the film's outer layers rigid. There is no dipole correction. The film was laid on two reconstructions. The first is from a search of the face's smallest cell, and the second is the lowest that fits this cell from further searches, of larger cells too. The work is counted from the more stable interface, which is the first, to the lower of the two bare slabs and of the two free films. The structures, the distances and the work before the sides relax are that interface's. The ceramic's surface energy is that of the lowest reconstruction that PET-MAD found in short searches of the face's smallest cell and of larger ones, by r²SCAN+rVV10, with its own PAW datasets and a smooth cutoff centred on 390 eV. It was relaxed on the slab's top, and the underside's share was taken off, so that the value is for a slab with it on both faces. A longer search might lower it. Each material's crystal, the ceramic's surface energy and the metal's were calculated once beforehand, and aren't among this design's timed runs. The crystals are from the DFT code, and a surface energy whose method isn't given above is from the DFT code.", "check_against_measurements": {"summary": "The work of adhesion was compared with published wetting, mostly read at second hand (Samsonov 1980, Xiao 1996, Nicholas 1998, Frage 2002, and others). Nearly all is of liquid drops, whose works were divided by 0.78, the median ratio of the liquids' measured tensions to the calculated surface energies. Only six pairs on these crystals were scored, too few for a verdict. Changes between Ag, Cu, Co and Ni on TiN were 0.89 J/m² off, against 1.68 for predicting none. The one change of substrate was 2.7 J/m² off, against a single doubtful angle for Co on ZrN, so the least change is supported only for a change of metal. On TiN and TiC, Ag, Cu, Co and Sn came out 0.5 to 1.2 J/m² too high. Pairs that reacted in the laboratory or were disputed were left out, though some are allowed here, such as Co on TiC. The angle was not scored, and the height is unchecked. Those six are all on the rock salt structure. Two that were found later, Cu on Mo₂C and Ag on Ti₂SnC, were missed by 0.1 and 0.2 J/m². The second was calculated to wet fully, so its value is just twice silver's surface energy. The other structures are unchecked, as are films of Sb, Bi and compounds.", "properties": {"work of adhesion": {"bar": "missed, with an error in a change of 1.30 J/m² where at most 0.45 was allowed, on 4 independent changes where 8 were needed", "least_change_taken_as_resolved": "1.5 J/m²"}}}, "caution": "Some of these results are doubtful; see the notes after them.", "work_of_adhesion_J_per_m2": 1.19, "work_to_part_J_per_m2": 2.15, "work_to_part_before_sides_relax_J_per_m2": 3.15, "work_to_part_by_PET_MAD_J_per_m2": null, "given_back_as_sides_relax_J_per_m2": null, "contact_angle_degrees": 0, "metal_surface_energy_J_per_m2": 0.59, "ceramic_surface_energy_mean_of_both_faces_J_per_m2": 3.29, "first_layer_above_highest_ceramic_atom_angstrom": 2.27, "first_layer_to_nearest_ceramic_atom": {"Sn–Zr": {"least_angstrom": 2.99, "mean_angstrom": 3.15, "film_atoms": 10, "film_atoms_near_the_least": 10, "near_means_within_angstrom": 0.35}, "Sn–C": {"least_angstrom": 2.16, "mean_angstrom": 2.98, "film_atoms": 10, "film_atoms_near_the_least": 5, "near_means_within_angstrom": 0.35}}, "in_the_top_angstrom_of_a_cell_of_the_bare_face": "1 C and 1 Zr, for the reconstruction under the film", "area_angstrom2": 93.8, "film_principal_strains": [0.0327, -0.0183], "angle_as_laid_between_film_shortest_in_plane_bond_and_face_shortest_repeat_degrees": 38.9, "k_mesh": [5, 2, 1], "structure_relaxed_by_PET_MAD": {"cell_angstrom": [[3.326, 4.703, 0.0], [-13.302, 9.406, 0.0], [0.0, 0.0, 28.941]], "elements": ["Zr", "Zr", "Zr", "Zr", "Zr", "Zr", "C", "C", "C", "C", "C", "C", "Zr", "Zr", "Zr", "Zr", "Zr", "Zr", "C", "C", "C", "C", "C", "C", "Zr", "Zr", "Zr", "Zr", "Zr", "Zr", "C", "C", "C", "C", "C", "C", "Zr", "Zr", "Zr", "Zr", "Zr", "Zr", "C", "C", "C", "C", "C", "C", "Zr", "Zr", "Zr", "Zr", "Zr", "Zr", "C", "C", "C", "C", "C", "C", "Sn", "Sn", "Sn", "Sn", "Sn", "Sn", "Sn", "Sn", "Sn", "Sn", "Sn", "Sn", "Sn", "Sn", "Sn", "Sn", "Sn", "Sn", "Sn", "Sn", "Sn", "Sn", "Sn", "Sn", "Sn", "Sn", "Sn", "Sn", "Sn", "Sn", "Sn", "Sn", "Sn", "Sn", "Sn", "Sn", "Sn", "Sn", "Sn", "Sn"], "positions_angstrom": [[-8.311, 11.759, 5.546], [-4.986, 7.056, 5.546], [-8.311, 7.056, 5.546], [-1.66, 7.056, 5.546], [-11.637, 11.759, 5.546], [-1.66, 2.353, 5.546], [-8.315, 9.406, 5.5], [-4.989, 4.703, 5.5], [-4.989, 9.406, 5.5], [-1.664, 4.703, 5.5], [-11.64, 9.406, 5.5], [1.662, 4.703, 5.5], [-9.976, 9.407, 7.051], [-6.65, 4.704, 7.051], [-6.65, 9.407, 7.051], [-3.324, 4.704, 7.051], [-13.301, 9.407, 7.051], [0.001, 4.704, 7.051], [-9.975, 11.759, 7.003], [-6.65, 7.056, 7.003], [-9.975, 7.056, 7.003], [-3.324, 7.056, 7.003], [0.001, 2.353, 7.003], [-3.324, 2.353, 7.003], [-8.314, 11.758, 8.739], [-4.988, 7.054, 8.739], [-8.314, 7.054, 8.739], [-1.663, 7.054, 8.739], [1.663, 2.352, 8.739], [-1.663, 2.352, 8.739], [-8.314, 9.406, 8.739], [-4.988, 4.703, 8.739], [-4.988, 9.406, 8.739], [-1.663, 4.703, 8.739], [-11.639, 9.406, 8.739], [1.663, 4.703, 8.739], [-10.0, 9.397, 10.448], [-6.628, 4.711, 10.453], [-6.653, 9.398, 10.428], [-3.312, 4.713, 10.378], [-0.017, 0.001, 10.372], [0.002, 4.702, 10.387], [-9.997, 11.751, 10.47], [-6.648, 7.053, 10.489], [-9.984, 7.047, 10.484], [-3.318, 7.062, 10.46], [-0.004, 2.356, 10.465], [-3.306, 2.348, 10.445], [-8.343, 11.738, 11.978], [-4.952, 7.063, 11.998], [-8.318, 7.037, 11.981], [-1.642, 7.077, 11.96], [-11.652, 11.741, 11.992], [-1.669, 2.371, 11.993], [-8.316, 9.392, 11.988], [-4.98, 4.728, 11.982], [-4.994, 9.419, 12.011], [-1.665, 4.701, 12.045], [-11.636, 9.408, 11.981], [1.667, 4.692, 12.062], [2.479, 7.143, 15.041], [-0.132, 9.304, 13.585], [-2.918, 11.391, 14.847], [-4.889, 13.985, 14.152], [-6.986, 16.169, 14.883], [-0.004, 4.895, 13.598], [-2.931, 7.386, 14.629], [-5.086, 9.48, 14.2], [-7.017, 11.977, 14.766], [-9.843, 14.117, 13.528], [2.9, 3.683, 17.489], [0.175, 5.524, 17.603], [-2.564, 7.392, 17.502], [-5.096, 9.321, 17.663], [-7.73, 11.162, 17.551], [3.811, 6.575, 17.593], [0.917, 8.53, 17.531], [-1.666, 10.29, 17.556], [-4.277, 12.283, 17.457], [-6.966, 14.127, 17.532], [3.124, 6.998, 20.508], [0.463, 8.879, 20.508], [-2.197, 10.76, 20.508], [-4.858, 12.642, 20.508], [-7.518, 14.523, 20.508], [0.796, 5.117, 20.508], [-1.865, 6.998, 20.508], [-4.525, 8.879, 20.508], [-7.186, 10.76, 20.508], [-9.846, 12.642, 20.508], [2.791, 3.706, 23.441], [0.13, 5.587, 23.441], [-2.53, 7.468, 23.441], [-5.19, 9.35, 23.441], [-7.851, 11.231, 23.441], [3.789, 6.528, 23.441], [1.128, 8.409, 23.441], [-1.532, 10.29, 23.441], [-4.193, 12.171, 23.441], [-6.853, 14.053, 23.441]]}, "structure_relaxed_by_DFT": {"cell_angstrom": [[3.326, 4.703, 0.0], [-13.302, 9.406, 0.0], [0.0, 0.0, 28.941]], "elements": ["Zr", "Zr", "Zr", "Zr", "Zr", "Zr", "C", "C", "C", "C", "C", "C", "Zr", "Zr", "Zr", "Zr", "Zr", "Zr", "C", "C", "C", "C", "C", "C", "Zr", "Zr", "Zr", "Zr", "Zr", "Zr", "C", "C", "C", "C", "C", "C", "Zr", "Zr", "Zr", "Zr", "Zr", "Zr", "C", "C", "C", "C", "C", "C", "Zr", "Zr", "Zr", "Zr", "Zr", "Zr", "C", "C", "C", "C", "C", "C", "Sn", "Sn", "Sn", "Sn", "Sn", "Sn", "Sn", "Sn", "Sn", "Sn", "Sn", "Sn", "Sn", "Sn", "Sn", "Sn", "Sn", "Sn", "Sn", "Sn", "Sn", "Sn", "Sn", "Sn", "Sn", "Sn", "Sn", "Sn", "Sn", "Sn", "Sn", "Sn", "Sn", "Sn", "Sn", "Sn", "Sn", "Sn", "Sn", "Sn"], "positions_angstrom": [[-8.311, 11.759, 5.546], [-4.986, 7.056, 5.546], [-8.311, 7.056, 5.546], [-1.66, 7.056, 5.546], [-11.637, 11.759, 5.546], [-1.66, 2.353, 5.546], [-8.315, 9.406, 5.5], [-4.989, 4.703, 5.5], [-4.989, 9.406, 5.5], [-1.664, 4.703, 5.5], [-11.64, 9.406, 5.5], [1.662, 4.703, 5.5], [-9.976, 9.407, 7.051], [-6.65, 4.704, 7.051], [-6.65, 9.407, 7.051], [-3.324, 4.704, 7.051], [-13.301, 9.407, 7.051], [0.001, 4.704, 7.051], [-9.975, 11.759, 7.003], [-6.65, 7.056, 7.003], [-9.975, 7.056, 7.003], [-3.324, 7.056, 7.003], [0.001, 2.353, 7.003], [-3.324, 2.353, 7.003], [-8.314, 11.758, 8.739], [-4.988, 7.054, 8.739], [-8.314, 7.054, 8.739], [-1.663, 7.054, 8.739], [1.663, 2.352, 8.739], [-1.663, 2.352, 8.739], [-8.314, 9.406, 8.739], [-4.988, 4.703, 8.739], [-4.988, 9.406, 8.739], [-1.663, 4.703, 8.739], [-11.639, 9.406, 8.739], [1.663, 4.703, 8.739], [-9.995, 9.4, 10.418], [-6.634, 4.707, 10.428], [-6.654, 9.398, 10.397], [-3.318, 4.716, 10.366], [-0.009, 0.0, 10.364], [0.001, 4.699, 10.366], [-10.001, 11.757, 10.459], [-6.651, 7.052, 10.471], [-9.982, 7.052, 10.467], [-3.318, 7.059, 10.456], [-0.01, 2.355, 10.448], [-3.306, 2.353, 10.432], [-8.326, 11.752, 11.965], [-4.98, 7.052, 11.992], [-8.32, 7.038, 11.972], [-1.651, 7.07, 11.942], [-11.64, 11.746, 11.972], [-1.667, 2.37, 11.978], [-8.309, 9.388, 11.97], [-4.978, 4.73, 11.962], [-5.006, 9.414, 12.004], [-1.662, 4.701, 12.037], [-11.644, 9.408, 11.962], [1.66, 4.697, 12.063], [2.391, 7.166, 15.104], [-0.145, 9.259, 13.587], [-2.912, 11.321, 14.884], [-4.956, 14.015, 14.126], [-7.071, 16.192, 14.885], [-0.004, 4.907, 13.608], [-2.907, 7.322, 14.644], [-5.097, 9.416, 14.198], [-7.043, 11.952, 14.759], [-9.833, 14.14, 13.544], [2.965, 3.706, 17.404], [0.236, 5.536, 17.49], [-2.477, 7.341, 17.468], [-5.065, 9.323, 17.548], [-7.678, 11.191, 17.481], [3.884, 6.596, 17.555], [0.921, 8.595, 17.422], [-1.657, 10.282, 17.454], [-4.291, 12.324, 17.375], [-6.913, 14.159, 17.464], [3.139, 6.998, 20.427], [0.478, 8.879, 20.427], [-2.182, 10.76, 20.427], [-4.843, 12.642, 20.427], [-7.503, 14.523, 20.427], [0.811, 5.117, 20.427], [-1.85, 6.998, 20.427], [-4.51, 8.879, 20.427], [-7.17, 10.76, 20.427], [-9.831, 12.642, 20.427], [2.806, 3.706, 23.361], [0.146, 5.587, 23.361], [-2.515, 7.468, 23.361], [-5.175, 9.35, 23.361], [-7.836, 11.231, 23.361], [3.804, 6.528, 23.361], [1.143, 8.409, 23.361], [-1.517, 10.29, 23.361], [-4.178, 12.171, 23.361], [-6.838, 14.053, 23.361]]}, "work_of_adhesion_is_capped": "The calculated work to part is larger than the metal's own work of cohesion, so the work of adhesion is the latter. The work to part is the interface's, and a margin of under about 0.1 J/m² doesn't settle which would break first.", "notes_on_the_results": {"warnings": ["The first layer's atoms have moved sideways against one another by 0.8 Å in rms, so that layer has turned or rearranged under the rest of the film, and the results are for that structure.", "The first layer has been pulled out of shape. For 2 of its 10 Sn, the nearest atom of the film's other layers is 4.03 Å away, against 3.04 Å as it was laid. Parting the film just behind that layer wasn't calculated.", "The film lies on a reconstruction that, when bare, is 0.40 J/m² above the other. The work to part assumes that the face has time to rebuild as it's bared, and would be 2.55 J/m² if it hadn't. A film that is laid cold may stay on the lower reconstruction, where it takes 1.80 J/m² to part.", "The lowest reconstruction that was found lies 0.05 J/m² below the bare slab to which the work to part is counted, but doesn't fit this cell. So the work may be up to that much too high. The searches were short, so there may be lower ones."], "why_null": "work_to_part_by_PET_MAD_J_per_m2 and given_back_as_sides_relax_J_per_m2 weren't calculated for the slabs that give the work to part."}, "run_times": ["search of a film's placings with PET-MAD (100 atoms): 61 s on 16 vCPUs (AMD EPYC).", "r²SCAN+rVV10 relaxation of a slab, 5 runs (40 to 100 atoms): 30 to 849 s each on 16 vCPUs (AMD EPYC).", "r²SCAN+rVV10 single point of a bare slab, 2 runs (60 atoms): 20 to 40 s each on 16 vCPUs (AMD EPYC, Intel Xeon).", "r²SCAN+rVV10 single point of a bare film in the DFT code, 2 runs (40 atoms): 15 to 31 s each on 16 vCPUs (AMD EPYC, Intel Xeon).", "r²SCAN+rVV10 single point of a joined cell, 2 runs (100 atoms): 37 to 44 s each on 16 vCPUs (AMD EPYC).", "search of a film's placings with PET-MAD (100 atoms): 94 s on 16 vCPUs (AMD EPYC).", "r²SCAN+rVV10 relaxation of a joined cell (100 atoms): 348 s on 16 vCPUs (Intel Xeon).", "r²SCAN+rVV10 relaxation of a bare slab, 2 runs (60 atoms): 80 to 390 s each on 16 vCPUs (AMD EPYC, Intel Xeon).", "r²SCAN+rVV10 relaxation of a bare film in the DFT code, 2 runs (40 atoms): 53 to 319 s each on 16 vCPUs (AMD EPYC, Intel Xeon)."]}